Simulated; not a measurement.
{"what": "The least recoil energy that knocks Hf(NH₂) off a surface, as in sputtering and in the ion step of plasma atomic layer etching", "surface": "aminated monoclinic HfO₂(001), with 3.8 bridging NH₂ and 3.8 bridging OH per nm²", "kick": "It's given to the group Hf(NH₂), led by its Hf, with ligands that it shared with its neighbours, along the outward normal. All its atoms get the same velocity, whereas a real collision usually hits one. Of a recoil of the Hf alone, only 92% would be the motion of the group as a whole, so its threshold could be quite different.", "series": "Other records change the material, its ending, the modifier, its coverage, the kicked atoms or the angle.", "method": "Born–Oppenheimer molecular dynamics in plane-wave PAW DFT, with r²SCAN in VASP, a cutoff of 400 eV and no dipole correction. It has Γ alone, Gaussian smearing of 0.08 eV, whose free energy it follows, and the PAW files H, Hf_pv, N and O.", "search": "The kicked atoms are given one common velocity, and the rest start still, at 0 K. Velocity Verlet moves them on VASP's forces, with no thermostat and a time step that keeps each move under about 0.1 Å. As bonds stretch, the electrons are solved again from spin-polarised starts, and a lower state is taken. A trial near the threshold then goes back to about where that state became the lower. The energy that it still gains is added to the outward motion of the kicked atoms and their ligands. A trial ends once the leading atom has turned back, or has come clear, with whatever it carries, by 2.5 Å more than the covalent radii's sum and at least 4 Å, or by 0.8 Å less once it's over the whole slab and pulled by under 0.2 eV/Å. One that does neither in 1.6 ps or 700 steps, or that nears the slab's next image, counts as not leaving. One that is clear counts as leaving if it has energy to spare. That is its kinetic energy along the normal, less the binding that remains and the numerical drift of the total energy, of which a hot molecule, or one with atoms that weren't kicked, is charged only its rise's share. The binding comes from the slab and the fragment calculated apart, each neutral and as it stands. Kicks are tried until one that takes it off and one that doesn't lie within 6%. That assumes that a stronger kick never does less, which can fail where the atom runs into others or can take them with it. Where that seemed likely, a weaker kick was tried too.", "limits": "This is one site and one direction, and counts only the first flight. What leaves is taken to be neutral, and the electrons stay in their lowest state that was found. Their total spin is free to change, which a real flight may be too quick for, and would then cost more. There are no vibrations, which would spread the threshold, and no spin–orbit coupling, which would lower it for a heavy open-shell atom. It isn't the ion energy at which sputtering begins, since an ion passes on only part of its energy, and that has to be turned outwards.", "check_against_measurements": "Three thresholds in r²SCAN were checked against electron-beam damage. A threshold's largest part is the energy to free an atom, which was checked by 24 elements' cohesive energies, without zero-point or spin–orbit terms. In r²SCAN those are a mean of 0.36 eV (6%) off, and the differences between elements 0.51 eV (25%), of which 94% have the right sign. The three thresholds meet the marks that were set beforehand, and those differences miss theirs, of 20%. Neither check has a surface of this sort, so it's unchecked.", "slab": "Hf₃₂H₂₄N₈O₆₄, over 106 Å². The slab was cut from the bulk crystal, with 4 trilayers, of which the lowest is held. NH₃ was split on it, at places that were sought with the learned potential PET-MAD and ranked in r²SCAN+rVV10. Its back has the same ending, which is held too. A search found a rearranged form of the unmodified surface that r²SCAN+rVV10 puts 0.52 eV a cell lower, which wasn't used. Its lattice is r²SCAN+rVV10's, from our DFT code. Its free atoms were relaxed in r²SCAN in VASP, to a largest force of 0.04 eV/Å.", "threshold_in_r²SCAN": {"eV": 14.4, "between_eV": [14.23, 14.65], "found": "as the middle of those two kicks, to within 1.5%", "the_Hf_leaves_just_above_it_as": "HfO(NH₂)(OH)"}, "the_kicked_atoms": {"about": "In r²SCAN, before the kick. Bonds are judged by distance, up to 1.25 times the covalent radii's sum, but none is counted between a compound's cations, and only one for an H on a non-metal. Bader's charges scatter by about 0.1 e between like atoms.", "kicked_mass_Da": 194.5, "depth_of_the_Hf_under_the_highest_atom_Å": 2.15, "bonds_to_the_rest_Å": {"Hf–O": [1.98, 2.05, 2.06, 2.14, 2.19], "N–Hf": [2.31]}, "bonds_within_the_group_Å": {"Hf–N": [2.2], "N–H": [1.02, 1.02]}, "in_the_way": "Going straight, a kicked Hf would pass 1.76 Å from O 113. They're 1.98 Å apart at rest, and their covalent radii sum to 2.41. That atom is carried off too.", "Bader_charges_e": {"the_kicked_Hf": 2.56, "the_whole_group": 1.98, "mean_of_the_atoms_that_hold_it": {"Hf": 2.61, "O": -1.32}}, "the_slab's_gap_on_these_k_points_eV": 4.31}, "frozen_removal_energy": {"about": "The energy to take the kicked atoms far away with every atom frozen, theirs and the slab's, as single points on the r²SCAN structure. The slab and the free atoms are each neutral, and each the lowest that a few starting spins led to. The other methods start from r²SCAN's electronic states, and only rVV10 has long-range dispersion. Nothing relaxes, so it's more than a desorption energy.", "eV": {"r²SCAN": 20.36, "r²SCAN+rVV10": 20.84, "PBEsol": 20.17, "RPBE": 17.55, "HSE06": 20.44}, "the_methods": "agree that it costs energy", "spread_eV": 3.29, "spread_%_of_r²SCAN's": 16.1, "moments_in_r²SCAN_μB": {"free Hf(NH₂)": 1, "the slab that is left": 2.99}}, "trials_in_r²SCAN": [{"kick_eV": 13.82, "outcome": "the Hf turned back", "after_fs": 262, "steps_calculated": 194, "highest_rise_of_the_group's_centre_Å": 3.21, "drift_of_the_total_energy_%_of_the_kick": 5.0}, {"kick_eV": 14.23, "outcome": "the Hf turned back", "after_fs": 280, "steps_calculated": 203, "highest_rise_of_the_group's_centre_Å": 3.44, "drift_of_the_total_energy_%_of_the_kick": 5.1}, {"kick_eV": 14.65, "outcome": "HfO(NH₂)(OH) leaves", "after_fs": 442, "steps_calculated": 296, "highest_rise_of_the_group's_centre_Å": 5.79, "binding_that_remains_eV": 0.02, "spare_eV": 0.54, "drift_of_the_total_energy_%_of_the_kick": 6.3}, {"kick_eV": 15.46, "outcome": "HfO(NH₂)(OH) leaves", "after_fs": 336, "steps_calculated": 224, "highest_rise_of_the_group's_centre_Å": 6.07, "binding_that_remains_eV": 0.08, "spare_eV": 1.59, "drift_of_the_total_energy_%_of_the_kick": 5.0}, {"kick_eV": 17.29, "outcome": "HfO(NH₂)(OH) leaves", "after_fs": 244, "steps_calculated": 163, "highest_rise_of_the_group's_centre_Å": 5.87, "kinetic_energy_along_the_normal_eV": 4.38, "binding_that_remains_eV": 0.13, "spare_eV": 4.0, "drift_of_the_total_energy_%_of_the_kick": 3.5}, {"kick_eV": 28.81, "outcome": "HfO(NH₂)(OH) leaves", "after_fs": 155, "steps_calculated": 124, "highest_rise_of_the_group's_centre_Å": 6.1, "kinetic_energy_along_the_normal_eV": 15.17, "binding_that_remains_eV": 0.07, "spare_eV": 14.85, "drift_of_the_total_energy_%_of_the_kick": 1.6}], "the_slowest_flight_that_left": {"about": "In r²SCAN, after the kick of 14.65 eV. The rise, the kinetic energy and the pull are along the normal, for the centre of mass of the kicked atoms with any ligands that hung on them, less any that have broken away. Their moment is that within the PAW spheres, which hold only part of it.", "columns": ["fs", "rise_Å", "kinetic_energy_eV", "the_cell's_potential_energy_eV", "pull_back_eV_per_Å", "moment_μB"], "rows": [[14.8, 0.55, 12.34, 5.93, 0.0], [29.8, 1.04, 9.66, 3.79, 4.93, 0.0], [46.3, 1.52, 7.39, 5.71, 4.65, 0.0], [65.8, 2.0, 5.17, 8.0, 4.79, 0.0], [92.8, 2.52, 2.53, 9.9, 3.79, 0.0], [128.8, 3.02, 1.37, 10.28, 2.71, 0.0], [176.8, 3.51, 1.02, 10.74, -1.22, 0.0], [222.08, 4.01, 1.21, 9.52, -0.05, 0.0], [273.07, 4.51, 0.71, 10.91, 1.1, 0.0], [337.57, 5.0, 0.47, 10.64, 0.0, 0.0], [406.41, 5.5, 0.61, 10.89, -0.86, 0.0]], "hardest_pull_eV_per_Å": 5.96, "at_a_rise_of_Å": 0.49, "as_HfO(NH₂)(OH)_comes_clear": {"angle_from_the_normal_deg": 21, "kinetic_energy_of_its_sideways_motion_eV": 0.12, "kinetic_energy_of_its_rotation_and_vibration_eV": 0.94, "kinetic_energy_of_the_slab_eV": 2.9, "largest_move_of_an_atom_of_the_slab_Å": 1.35}}, "tests_of_the_method": {"The frozen removal energy in r²SCAN on a shifted 2×2 mesh": {"eV": 20.4, "difference_eV": 0.03, "difference_%": 0.2}}, "structure": {"about": "In Å, with atoms counted from 0.", "cell": [[10.179, 0.0, 0.0], [0.0, 10.368, 0.0], [0.0, 0.0, 26.4]], "symbols": ["H", "H", "H", "H", "H", "H", "H", "H", "N", "N", "N", "N", "O", "O", "O", "O", "H", "H", "H", "H", "O", "O", "O", "O", "Hf", "Hf", "Hf", "Hf", "Hf", "Hf", "Hf", "Hf", "O", "O", "O", "O", "O", "O", "O", "O", "O", "O", "O", "O", "O", "O", "O", "O", "Hf", "Hf", "Hf", "Hf", "Hf", "Hf", "Hf", "Hf", "O", "O", "O", "O", "O", "O", "O", "O", "O", "O", "O", "O", "O", "O", "O", "O", "Hf", "Hf", "Hf", "Hf", "Hf", "Hf", "Hf", "Hf", "O", "O", "O", "O", "O", "O", "O", "O", "O", "O", "O", "O", "O", "O", "O", "O", "Hf", "Hf", "Hf", "Hf", "Hf", "Hf", "Hf", "Hf", "O", "O", "O", "O", "H", "H", "H", "H", "O", "O", "O", "O", "N", "N", "N", "N", "H", "H", "H", "H", "H", "H", "H", "H"], "positions": [[9.374, 1.047, 2.0], [4.287, 6.232, 2.0], [9.374, 6.232, 2.001], [4.284, 1.05, 2.001], [3.101, 7.232, 2.486], [8.188, 2.046, 2.488], [8.187, 7.23, 2.488], [3.098, 2.048, 2.49], [3.769, 6.544, 2.813], [8.857, 1.359, 2.814], [8.856, 6.543, 2.814], [3.767, 1.36, 2.815], [9.518, 9.146, 3.258], [4.428, 9.146, 3.258], [4.429, 3.962, 3.258], [9.518, 3.962, 3.258], [0.519, 5.203, 3.366], [5.608, 0.019, 3.366], [0.518, 0.019, 3.366], [5.607, 5.203, 3.37], [1.146, 5.924, 3.638], [1.145, 0.739, 3.639], [6.234, 0.739, 3.64], [6.234, 5.924, 3.642], [2.993, 4.974, 4.156], [8.082, 4.974, 4.157], [8.082, 10.158, 4.157], [2.992, 10.158, 4.157], [10.161, 2.412, 4.382], [5.071, 7.597, 4.382], [5.071, 2.412, 4.382], [10.16, 7.596, 4.382], [1.775, 3.385, 4.637], [1.775, 8.568, 4.637], [6.864, 8.569, 4.637], [6.864, 3.384, 4.637], [3.574, 6.424, 5.47], [8.664, 1.239, 5.47], [8.663, 6.423, 5.471], [3.574, 1.24, 5.471], [4.029, 9.087, 5.778], [4.03, 3.903, 5.778], [9.119, 9.086, 5.778], [9.119, 3.902, 5.778], [5.872, 1.689, 6.323], [0.783, 1.689, 6.323], [0.782, 6.873, 6.323], [5.871, 6.874, 6.324], [7.55, 2.776, 6.654], [2.46, 7.96, 6.653], [2.46, 2.776, 6.653], [7.55, 7.96, 6.654], [4.7, 5.41, 7.111], [9.79, 0.226, 7.111], [4.7, 0.226, 7.111], [9.79, 5.409, 7.111], [6.406, 4.295, 7.373], [1.316, 4.295, 7.373], [6.406, 9.479, 7.373], [1.316, 9.479, 7.373], [3.133, 6.518, 8.038], [8.222, 1.334, 8.038], [8.222, 6.518, 8.038], [3.133, 1.334, 8.038], [8.711, 9.026, 8.338], [3.621, 3.842, 8.338], [8.711, 3.842, 8.338], [3.621, 9.026, 8.338], [0.345, 0.876, 9.008], [5.434, 0.875, 9.008], [0.345, 6.059, 9.008], [5.434, 6.059, 9.008], [2.055, 4.948, 9.264], [2.055, 10.132, 9.264], [7.144, 10.132, 9.264], [7.144, 4.948, 9.264], [4.292, 2.403, 9.72], [9.382, 7.587, 9.72], [9.382, 2.403, 9.72], [4.292, 7.587, 9.72], [5.982, 3.47, 10.034], [0.892, 3.471, 10.034], [5.982, 8.655, 10.034], [0.892, 8.655, 10.034], [2.721, 6.457, 10.6], [2.721, 1.273, 10.6], [7.81, 6.457, 10.6], [7.81, 1.273, 10.6], [8.275, 9.121, 10.903], [3.185, 3.936, 10.903], [3.185, 9.121, 10.903], [8.275, 3.936, 10.903], [4.97, 6.996, 11.744], [4.97, 1.812, 11.745], [10.059, 1.812, 11.744], [10.059, 6.996, 11.744], [6.767, 2.763, 11.979], [6.766, 7.947, 11.979], [1.677, 2.763, 11.979], [1.677, 7.947, 11.979], [8.841, 0.216, 12.217], [3.752, 0.216, 12.217], [3.752, 5.4, 12.217], [8.841, 5.4, 12.217], [5.612, 4.451, 12.68], [5.612, 9.635, 12.68], [0.523, 9.635, 12.68], [0.523, 4.451, 12.68], [6.236, 5.171, 12.98], [1.146, 10.355, 12.979], [1.147, 5.171, 12.979], [6.236, 10.355, 12.979], [2.319, 6.416, 13.121], [7.409, 1.232, 13.121], [7.409, 6.416, 13.121], [2.319, 1.232, 13.121], [8.07, 9.016, 13.551], [2.981, 3.831, 13.551], [2.981, 9.015, 13.55], [8.071, 3.832, 13.551], [8.736, 8.319, 13.876], [3.648, 3.134, 13.876], [3.647, 8.318, 13.875], [8.737, 3.134, 13.876], [2.461, 4.137, 14.371], [7.55, 9.321, 14.37], [7.55, 4.137, 14.371], [2.461, 9.32, 14.37]], "held_atoms": [0, 1, 2, 3, 4, 5, 6, 7, 8, 9, 10, 11, 12, 13, 14, 15, 16, 17, 18, 19, 20, 21, 22, 23, 24, 25, 26, 27, 28, 29, 30, 31, 32, 33, 34, 35, 36, 37, 38, 39], "kicked_atoms": [100, 116, 120, 125], "direction_of_the_kick": [0, 0, 1], "moves_of_over_0.2_Å_by_the_end_of_the_trial_at_14.65_eV": {"O 70": [0.11, 0.12, -0.18], "Hf 78": [0.19, 0.03, 0.19], "O 81": [-0.02, 0.3, 0.19], "O 88": [0.01, -0.21, -0.1], "O 92": [0.04, -0.11, -0.19], "O 93": [0.22, -0.26, -0.15], "O 94": [0.16, 0.19, -0.03], "Hf 96": [0.08, -0.08, -0.27], "Hf 97": [-0.02, -0.15, -0.3], "Hf 98": [0.04, 0.13, 0.21], "Hf 100": [-0.9, -0.66, 5.79], "O 105": [0.23, -0.29, 0.23], "O 106": [-2.65, 1.48, 3.82], "O 107": [-0.11, 0.02, 0.49], "H 108": [-0.06, -0.32, 0.22], "H 109": [-2.46, 1.21, 3.28], "H 110": [-0.09, -0.05, 0.52], "H 111": [-0.07, -0.95, 0.85], "O 113": [2.08, -1.46, 5.69], "O 115": [0.5, 0.3, 0.04], "N 116": [-1.05, 2.08, 5.85], "N 117": [0.05, 0.25, 0.18], "N 118": [-0.9, 0.24, -0.16], "N 119": [0.0, -0.36, -0.13], "H 120": [-2.4, 3.46, 5.2], "H 121": [0.14, 0.34, 0.16], "H 122": [-1.29, 0.32, 0.27], "H 123": [0.22, -0.17, -0.5], "H 124": [0.22, 0.45, 0.17], "H 125": [-0.18, 2.0, 5.96], "H 126": [0.25, -0.55, 0.03], "H 127": [-0.83, 0.75, -0.58]}}, "run_times": ["r²SCAN relaxation in VASP (128 atoms): 601 s on 32 vCPUs (AMD EPYC).", "single point in VASP (r²SCAN), 8 runs (121 to 128 atoms): 87 to 1,290 s each on 32 vCPUs (AMD EPYC, Intel Xeon).", "single points of a free atom or molecule in VASP, in several spin states (r²SCAN), 5 runs (4 to 7 atoms): 167 to 535 s each on 16 vCPUs (AMD EPYC, Intel Xeon).", "a leg of a r²SCAN trajectory in VASP, 16 runs (128 atoms): 153 to 4,566 s each on 32 vCPUs (AMD EPYC, Intel Xeon).", "single points in VASP (r²SCAN, r²SCAN+rVV10, PBEsol, RPBE), 2 runs (124 to 128 atoms): 183 to 735 s each on 32 vCPUs (AMD EPYC).", "single points of a free atom or molecule in VASP, in several spin states (r²SCAN, r²SCAN+rVV10, PBEsol, RPBE) (4 atoms): 315 s on 16 vCPUs (AMD EPYC).", "r²SCAN single point in VASP, with Bader's charges by critic2 (128 atoms): 119 s on 32 vCPUs (AMD EPYC).", "single points in VASP (r²SCAN, HSE06), 2 runs (124 to 128 atoms): 846 to 2,410 s each on 32 vCPUs (AMD EPYC, Intel Xeon).", "single points of a free atom or molecule in VASP, in several spin states (r²SCAN, HSE06) (4 atoms): 428 s on 16 vCPUs (AMD EPYC)."]}